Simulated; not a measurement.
{"formula": "CaS", "space_group": "Fm-3m", "property": "the optical frequencies, with the atoms that move in each", "method": {"name": "lattice dynamics at Γ, starting from the crystal as relaxed in PBE+D3", "program": "our DFT code", "run_in": "PBE+D3", "as_run": ["Our DFT code calculated the vibrations at Γ by perturbation theory in PBE+D3, for the relaxed crystal."], "in_general": "The harmonic frequencies at the zone centre of the primitive cell are calculated in the ground state's own method and magnetic order, for a metal or an insulator. They leave out the longitudinal shift, anharmonicity and the rest of the zone, so they can't show that a crystal is stable. Against 15 or more crystals' measurements, r²SCAN's and HSE06's highest frequency was typically 2 or 3% off, more if soft. Our DFT code gives the force constants, or VASP the forces on displaced atoms, from which our own scripts take them. The scripts impose the crystal's symmetry and the acoustic sum rule, and find the modes."}, "notes": ["Our DFT code calculated the vibrations at Γ by perturbation theory in PBE+D3, for the relaxed crystal."], "structure": {"cell": {"a": 5.634}, "sites": [["Ca", "4a", 0, 0, 0], ["S", "4b", 0.5, 0.5, 0.5]], "relaxed_in": "PBE+D3", "starting_structure": "a measured one from the Crystallography Open Database"}, "values": {"lowest_optical_vibration_at_Γ_in_cm⁻¹": 235, "highest_vibration_at_Γ_without_the_longitudinal_shift_in_cm⁻¹": 235}, "notes_on_the_results": {"notes": ["Optical vibrations at Γ in cm⁻¹: 235 (×3). Its kinetic energy is 56% S and 44% Ca. In a polar crystal these are the transverse frequencies.", "Each element's frequency in cm⁻¹, if one of its atoms moved in every primitive cell, all in step, with the other atoms held, as a root mean square over sites and directions: Ca 156 and S 175. That leaves out the forces between an atom and its own copies, the nearest 4.0 Å away, so an atom that moved alone could be far faster. The root mean square of all the frequencies at Γ, with the three acoustic ones as zero, is 166 cm⁻¹."]}, "run_times": {"this_calculation": ["Our DFT code, PBE+D3 DFPT Γ-point phonons with their ground state (2 atoms, 6×6×6 k-mesh): 5 s on 4 vCPUs (Intel Xeon)."]}}